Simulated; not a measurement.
{"material": "amorphous Si₆₂N₃₈ at 2.821 g/cm³", "nominal_atomic_percent": {"N": 38.0, "Si": 62.0}, "how_its_cells_were_made": "Learned potentials (NEPs) cooled 6 melts of about 100 atoms (starting temperature 3100 to 3500 K) at 5.4 to 25 K/ps, at the stated density. Of several coolings of each, the amorphous one of lowest energy was annealed by the learned potential PET-MAD. The amorphous ones were 6 from NEP89. VASP, in r²SCAN+rVV10 without spin, then relaxed each glass's atoms at 0 K. Springs hindered gas molecules from forming while it was hot. The density is an input. So fast a quench leaves far more dangling bonds than a real film has, and the composition may really crystallise or unmix.", "cell": "Number 6 of 6. One cell's values scatter about the glass's.", "atoms_in_the_cell": {"N": 38, "Si": 62}, "structure": {"method": "A learned potential's quench, last relaxed in r²SCAN+rVV10 by our DFT code.", "cubic_cell_side_angstrom": 11.02, "positions_angstrom": {"N": [[3.83, 1.41, 7.16], [8.21, 10.43, 10.38], [6.75, 5.35, 9.79], [6.79, 8.24, 10.55], [0.66, 6.37, 10.46], [8.69, 9.06, 1.86], [5.31, 6.51, 1.06], [2.63, 7.01, 1.42], [9.75, 8.32, 10.52], [4.84, 4.07, 8.08], [1.59, 1.01, 5.34], [4.34, 8.88, 2.58], [2.74, 4.88, 9.73], [10.71, 10.67, 0.51], [1.84, 3.17, 3.61], [4.97, 3.79, 0.1], [2.75, 9.85, 6.66], [4.33, 3.33, 5.04], [7.99, 3.58, 0.12], [1.77, 9.45, 4.15], [10.94, 9.92, 8.67], [1.51, 6.11, 3.76], [1.48, 8.91, 10.8], [9.04, 1.94, 4.4], [3.3, 0.5, 10.53], [1.46, 1.88, 1.12], [2.43, 10.74, 1.89], [10.28, 3.18, 2.34], [8.3, 6.35, 0.65], [8.73, 1.12, 1.53], [10.98, 0.48, 3.07], [3.98, 0.01, 4.39], [10.9, 7.38, 1.81], [1.5, 4.64, 1.4], [4.19, 8.79, 10.9], [4.09, 1.97, 2.38], [6.32, 1.69, 4.06], [3.89, 4.77, 2.69]], "Si": [[10.26, 7.24, 5.5], [10.05, 10.18, 5.93], [3.53, 3.26, 3.47], [9.92, 3.3, 5.1], [3.16, 1.49, 9.0], [7.94, 9.98, 5.11], [6.72, 6.82, 4.36], [1.75, 3.79, 7.01], [10.91, 6.56, 3.33], [1.19, 7.46, 0.64], [8.81, 4.18, 6.91], [5.17, 4.83, 1.57], [8.19, 8.08, 7.65], [4.19, 7.11, 7.75], [0.98, 1.98, 8.4], [3.14, 9.95, 3.24], [1.33, 4.81, 10.73], [4.11, 7.78, 1.26], [10.99, 9.52, 10.31], [6.07, 3.25, 4.81], [3.93, 3.14, 6.76], [9.51, 4.59, 3.23], [8.5, 5.11, 10.45], [6.48, 3.54, 10.33], [5.07, 0.84, 3.33], [4.83, 7.81, 5.56], [0.97, 3.2, 2.11], [9.98, 4.74, 8.77], [10.99, 3.1, 10.1], [10.47, 8.57, 7.56], [8.23, 8.79, 9.79], [10.34, 0.38, 7.93], [3.52, 9.38, 8.14], [9.68, 1.62, 2.88], [9.01, 10.53, 0.93], [3.11, 0.38, 5.91], [6.42, 9.32, 6.71], [0.67, 10.8, 4.5], [5.72, 9.95, 2.15], [5.88, 5.53, 8.13], [7.65, 1.17, 5.03], [9.39, 7.68, 1.04], [2.49, 8.55, 5.49], [2.44, 5.64, 2.42], [1.43, 6.41, 5.52], [0.32, 6.62, 8.73], [8.51, 0.83, 9.39], [5.54, 10.56, 8.55], [7.6, 6.12, 6.54], [7.17, 2.57, 6.8], [5.74, 9.6, 10.75], [7.51, 8.87, 3.16], [1.14, 2.68, 5.11], [3.95, 3.69, 9.62], [6.66, 6.68, 0.06], [0.82, 0.3, 1.61], [2.91, 9.75, 10.31], [6.47, 1.71, 8.78], [9.08, 2.23, 0.13], [7.01, 4.75, 3.22], [3.06, 1.18, 1.16], [2.34, 5.69, 8.13]]}}, "density": {"method": "It's an input.", "g_per_cm3": 2.82}, "pressure": {"method": "The static pressure at that density, in r²SCAN+rVV10 by our DFT code.", "known_error": "It was within 1.5 GPa of VASP's in 19 films. It depends on the quench, and isn't a prediction of a deposited film's stress.", "gpa": 3.3}, "thermal_conductivity": {"method": "Calculated by the harmonic theory of Allen and Feldman, in r²SCAN+rVV10 without spin, by our plane-wave PAW DFT code. That relaxed the cell's atoms again at its volume, to 0.003 eV/Å, and found its force constants by perturbation theory, at 500 eV and the k-point (¼, ¼, ¼). They were interpolated to 4×4×4 wavevectors, with the long-ranged forces of the Born charges. A mode's diffusivity sums its couplings to the others by the heat flux, and we gave that sum's delta function a Gaussian's standard deviation of 1.5 meV, which is four spacings of the lower half of the modes. The modes have Bose–Einstein statistics, and the structure is frozen at every temperature. Anharmonicity, the long free paths of sound waves, any electrons' heat and a film's interfaces are left out.", "known_error": "It failed its check, and can read far too low. For 17 films of silicon nitride, silicon and carbon at room temperature, it gave a median 0.7 of the measured value, and 0.4 to 1.0 for eight in ten. It told them apart no better than one constant does. Hydrogenated silicon came out at a third of the measured value, and a bulk diamond-like carbon at under a tenth. Three carbon films read 0.8 to 1.5 at room temperature, and 0.4 to 0.9 at 100 K.", "cautions": ["Some of these results are doubtful; see the notes after them."], "at_300_k_w_per_m_k": 0.985, "along_x_y_and_z_at_300_k_w_per_m_k": [1.03, 0.999, 0.924], "by_temperature_w_per_m_k": {"100 K": 0.447, "150 K": 0.666, "200 K": 0.815, "250 K": 0.916, "300 K": 0.985, "400 K": 1.07, "500 K": 1.12, "600 K": 1.15}, "notes_on_the_results": {"cautions": ["In this cell, halving or doubling the Gaussian changes the value at 100 K by 15%."]}}, "dielectric_response": {"method": "Perturbation theory in r²SCAN+rVV10 by our DFT code, on a shifted 2×2×2 mesh, with the ions' part from the harmonic modes at Γ. One soft mode can dominate that part in a cell.", "known_error": "These weren't checked against measurements, and defect levels in a quenched cell's gap can inflate them. In 16 cells the electronic constant was a median 7% above that of a method in VASP, and the static one 11%.", "electronic_dielectric_constant": 9.71, "static_dielectric_constant": 14.8, "mean_born_charges_e": {"N": -3.09, "Si": 1.89}}, "run_times": ["r²SCAN+rVV10 relaxation, perturbation theory with a field and Allen–Feldman sums in our DFT code (100 atoms): 688 s on 16 vCPUs (AMD EPYC)."]}